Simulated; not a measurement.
{"material": "amorphous Zr₅₈Bi₁₉Ti₁₆Hf₇ oxide", "nominal_atomic_percent": {"Bi": 6.54, "Hf": 2.41, "O": 65.58, "Ti": 5.51, "Zr": 19.97}, "how_its_cells_were_made": "The learned potential PET-MAD-S 1.6 cooled 6 melts of about 100 atoms (starting temperature 3500 to 4300 K) at 77 to 260 K/ps, with its pressure corrected to DFT's, to 45% of their starting temperature, and then to 300 K in a few ps. VASP, in r²SCAN+rVV10 without spin, then relaxed each glass's atoms and volume at 0 K. Springs kept the hot anions from pairing. So fast a quench leaves more disorder than a real glass has, and the composition may really crystallise or unmix.", "cell": "Number 4 of 6. One cell's values scatter about the glass's.", "atoms_in_the_cell": {"Bi": 6, "Hf": 3, "O": 67, "Ti": 6, "Zr": 20}, "structure": {"method": "A learned potential's quench, last relaxed in r²SCAN+rVV10 by our DFT code.", "cubic_cell_side_angstrom": 11.081, "positions_angstrom": {"Bi": [[8.98, 3.24, 4.72], [3.77, 1.16, 7.07], [4.86, 8.18, 2.47], [1.75, 5.82, 4.2], [7.92, 6.1, 7.67], [8.59, 3.86, 0.23]], "Hf": [[5.41, 4.0, 9.77], [1.22, 1.12, 4.76], [0.01, 8.67, 3.1]], "O": [[5.05, 4.29, 3.32], [0.22, 6.6, 2.77], [4.9, 7.68, 7.74], [8.25, 1.6, 6.53], [2.57, 7.82, 6.54], [10.74, 3.45, 0.29], [8.74, 6.06, 4.08], [0.35, 6.14, 5.95], [0.75, 9.28, 1.34], [7.55, 9.76, 4.16], [6.36, 5.75, 9.44], [0.98, 8.95, 8.27], [7.33, 4.32, 5.81], [10.89, 2.21, 8.26], [9.88, 7.28, 7.96], [9.14, 4.9, 9.35], [4.24, 2.42, 1.68], [7.22, 8.09, 8.44], [7.27, 7.37, 5.72], [7.46, 3.93, 3.12], [9.2, 8.02, 2.47], [5.9, 4.09, 0.7], [7.3, 10.69, 9.67], [6.54, 8.18, 0.24], [10.63, 0.85, 5.85], [3.42, 3.88, 10.87], [6.79, 3.24, 8.64], [10.0, 4.16, 2.58], [9.89, 8.64, 4.87], [3.61, 6.51, 2.84], [0.93, 5.08, 8.7], [9.32, 8.34, 10.3], [4.23, 6.28, 0.16], [1.42, 10.22, 6.03], [8.31, 10.03, 1.22], [2.42, 4.63, 6.21], [7.38, 1.84, 1.33], [6.68, 7.16, 3.1], [7.4, 10.17, 6.91], [10.37, 10.93, 9.38], [1.49, 8.1, 4.35], [4.24, 10.04, 6.8], [3.07, 7.16, 9.15], [4.94, 5.88, 5.64], [2.48, 0.05, 8.37], [4.81, 1.59, 10.01], [9.81, 4.04, 6.77], [4.52, 9.46, 9.8], [0.17, 1.05, 1.19], [9.11, 6.25, 0.67], [5.91, 1.42, 3.48], [2.03, 4.32, 2.03], [3.94, 4.7, 8.56], [3.05, 0.28, 0.82], [0.88, 6.45, 10.95], [1.75, 2.0, 10.17], [5.58, 10.71, 1.62], [0.51, 10.63, 3.51], [2.05, 1.51, 2.86], [4.89, 8.72, 4.66], [8.8, 1.0, 3.84], [3.09, 9.95, 2.97], [1.79, 1.94, 6.63], [9.93, 9.88, 7.09], [0.45, 2.95, 4.28], [3.36, 0.57, 4.9], [8.87, 2.16, 9.96]], "Ti": [[8.16, 7.97, 4.17], [9.64, 5.94, 2.49], [3.29, 1.94, 11.03], [8.3, 8.3, 0.74], [6.18, 2.95, 2.3], [1.42, 10.87, 1.79]], "Zr": [[8.68, 9.58, 8.7], [0.45, 0.12, 7.65], [5.31, 7.41, 9.84], [0.71, 3.91, 7.09], [2.98, 9.06, 8.27], [3.99, 4.81, 1.69], [2.39, 5.54, 10.08], [3.0, 9.44, 4.99], [0.25, 8.06, 6.5], [7.48, 0.22, 2.54], [4.07, 0.73, 2.82], [10.81, 1.62, 10.31], [6.02, 8.82, 6.5], [8.83, 10.94, 5.59], [8.66, 2.82, 8.03], [5.66, 10.85, 10.65], [10.33, 6.49, 9.88], [3.63, 6.02, 7.03], [0.58, 3.0, 2.16], [6.47, 5.4, 4.41]]}}, "density": {"method": "The volume that VASP's r²SCAN+rVV10 gave after the learned potential's quench.", "known_error": "It was 4% from the measured density (root mean square) in 45 oxide glasses and dense films.", "g_per_cm3": 6.07}, "thermal_conductivity": {"method": "Calculated by the harmonic theory of Allen and Feldman, in r²SCAN+rVV10 without spin, by our plane-wave PAW DFT code. That relaxed the cell's atoms again at its volume, to 0.003 eV/Å, and found its force constants by perturbation theory, at 500 eV and Γ. They were interpolated to 4×4×4 wavevectors, with the long-ranged forces of the Born charges. A mode's diffusivity sums its couplings to the others by the heat flux, and we gave that sum's delta function a Gaussian's standard deviation of 1.1 meV, which is four spacings of the lower half of the modes. The modes have Bose–Einstein statistics, and the structure is frozen at every temperature. Anharmonicity, the long free paths of sound waves, any electrons' heat and a film's interfaces are left out.", "known_error": "It usually reads low, and it failed its check on films. For about 55 bulk oxide glasses at room temperature, it gave a median 0.8 of the measured value, and 0.65 to 1.1 for eight in ten. About a quarter of those were measured as diffusivities, which we multiplied by our own heat capacities. For 19 oxide and nitride films the median was 0.8 too, but that range was 0.5 to 1.6, and it predicted the changes between one laboratory's films no better than assuming none. In–Zn and In–Ga–Zn oxides read 0.45 to 0.75, and no oxide of Hf or Zr could be checked. Other temperatures are nearly unchecked, and the cold values can be much lower still, as Si₃N₄'s was at 100 K.", "at_300_k_w_per_m_k": 0.832, "along_x_y_and_z_at_300_k_w_per_m_k": [0.858, 0.787, 0.851], "by_temperature_w_per_m_k": {"100 K": 0.387, "150 K": 0.555, "200 K": 0.68, "250 K": 0.769, "300 K": 0.832, "400 K": 0.91, "500 K": 0.953, "600 K": 0.979}}, "dielectric_response": {"method": "Perturbation theory in r²SCAN+rVV10 by our DFT code, on a shifted 2×2×2 mesh, with the ions' part from the harmonic modes at Γ. One soft mode can dominate that part in a cell.", "known_error": "These weren't themselves checked against measurements. In 356 oxide cells both constants were a median 2% above those of a method in VASP, whose static constant erred by about 25% against measured oxides. That one was 1.6 to 1.8 times too high for five of nine films with much La or Zr, and only 0.4 to 0.6 of the four highest measured constants, those of Nb₂O₅, SrTa₂O₆, LaLuO₃ and a bismuth borate.", "electronic_dielectric_constant": 4.81, "static_dielectric_constant": 25.6, "mean_born_charges_e": {"Bi": 4.39, "Hf": 4.94, "O": -2.59, "Ti": 4.85, "Zr": 5.15}}, "notes_on_the_results": {"remarks": ["2 of the 6 melts showed Bragg peaks at first, and ended amorphous only when cooled again, faster."]}, "run_times": ["r²SCAN+rVV10 relaxation, perturbation theory with a field and Allen–Feldman sums in our DFT code (102 atoms): 646 s on 16 vCPUs (AMD EPYC)."]}